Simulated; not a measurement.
{"formula": "Ba6Mn5O15", "space_group": "R32", "property": "Bader charges", "method": {"name": "r²SCAN+U (U = 1.7 eV on Mn), with Bader's analysis of the density", "program": "our DFT code", "known_error": "In our tests on over 100 crystals, our DFT code's and VASP's mean charges of an element differed by 0.01 e in the median, and by about 0.3 e at most, in perchlorates, where our DFT code's match a calculation with all the electrons."}, "notes": ["Sites are numbered by element in the order of the structure's list, and are given only where an element's atoms differ by 0.05 e or more.", "A Bader charge is not an oxidation state: in a salt it's usually smaller, and in an alloy it also counts how the atoms share the space.", "Our own script averages the atoms' charges, and gives any maximum of the density on a bond between two like atoms of a non-metal or metalloid to those atoms.", "The remaining notes are on the crystal's structure and ground state.", "In our tests on oxides, the gap in r²SCAN with a U missed measured ones by 0.5 eV on average, and was about as often too wide as too narrow.", "r²SCAN+U can choose the wrong magnetic order, or give one to a crystal that really has none."], "structure": {"cell": {"a": 10.062, "c": 12.893}, "sites": [["Ba", "9d", 0.6467, 0, 0], ["Ba", "9e", 0.3325, 0, 0.5], ["Mn", "3a", 0, 0, 0], ["Mn", "6c", 0, 0, 0.2069], ["Mn", "6c", 0, 0, 0.4041], ["O", "9e", 0.8548, 0, 0.5], ["O", "18f", 0.007, 0.8532, 0.1257], ["O", "18f", 0.0072, 0.1516, 0.6861]], "relaxed_in": "r²SCAN+U (U = 1.7 eV on Mn)", "starting_structure": "a guess, made by putting other elements into another crystal's structure, and relaxing or resizing it with learned potentials"}, "values": {"mean_charges_e": {"Ba": 1.6, "Mn": 1.83, "O": -1.25}, "charges_of_unlike_sites_e": {"Mn1": 1.45, "Mn2": 1.91, "Mn3": 1.93, "O1": -1.21, "O2": -1.27, "O3": -1.25}, "mean_basin_volumes_Å3": {"Ba": 23.0, "Mn": 7.7, "O": 13.4}}, "ground_state": {"method": "r²SCAN+U", "program": "our DFT code", "energy_above_hull_meV_per_atom": 1, "magnetic_order": "antiferromagnetic"}, "run_times": {"this_property": ["Our DFT code, r²SCAN+U single point with Bader charges (52 atoms, 4×4×4 k-mesh, spin-polarised): 1.9 min on 16 vCPUs (AMD EPYC)."]}}